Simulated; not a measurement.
{"formula": "LaAl(BO3)2", "space_group": "R-3", "property": "band gap under pressure", "method": {"name": "r²SCAN, from cells of slightly less and more volume with the shape and atoms relaxed, at 0 K", "program": "dft", "known_error": "In our tests of r²SCAN on nine mostly stiff crystals without moments, the gap's dE/d ln V was on average 1.0 eV from the measured one and its dE/dP 7 meV per GPa, though a soft crystal's error per GPa can be many times that."}, "notes": ["The remaining notes are on the crystal's structure and ground state.", "The gap in r²SCAN is typically 20 to 30% too narrow, by our tests."], "structure": {"cell": {"a": 4.804, "c": 15.83}, "sites": [["La", "3a", 0, 0, 0], ["Al", "3b", 0, 0, 0.5], ["B", "6c", 0, 0, 0.2341], ["O", "18f", 0.0205, 0.4199, 0.9046]], "relaxed_in": "r²SCAN", "starting_structure": "a calculated one from the Alexandria database"}, "values": {"gap_slope_with_pressure_meV_per_GPa": 37.7, "gap_slope_with_log_volume_eV": -5.79, "least_direct_gap_slope_with_log_volume_eV": -5.06, "hydrostatic_bulk_modulus_GPa": 154}, "ground_state": {"method": "r²SCAN", "program": "dft", "energy_above_hull_meV_per_atom": 10, "band_gap_eV": 5.24, "magnetic_order": "none"}, "notes_on_the_results": {"notes": ["With 2% less and more volume (steps of 0.02 in ln V), and the shape and atoms relaxed, the pressure changes by +3.18 and −2.97 GPa, which is a bulk modulus of 154 GPa. Each 1% of volume changes a by 0.18% and c by 0.65%.", "The r²SCAN gap changes by +112 meV when squeezed and by −120 meV when stretched, so dE/d ln V is −5.79 eV and dE/dP is 37.7 meV per GPa.", "The least direct gap changes by +97 meV when squeezed and by −105 meV when stretched, so its dE/d ln V is −5.06 eV and its dE/dP is 32.9 meV per GPa."]}, "run_times": {"this_property": ["r²SCAN relaxation in a fixed cell, 5 runs (10 atoms, 432 k-points): from 6 s (1 step) to 12 s (5 steps) on 16 vCPUs (AMD EPYC), summing to 43 s.", "r²SCAN single point with band energies, 3 runs (10 atoms): from 5 s (100 k-points, bands at 53 k-points) to 8 s (98 k-points, bands at 54 k-points) on 4 vCPUs (AMD EPYC), summing to 20 s.", "Together these used 13 vCPU-minutes."]}}